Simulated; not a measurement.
{"formula": "MgZrIrIn", "space_group": "F-43m", "property": "infrared spectrum", "method": {"name": "r²SCAN, from the harmonic vibrations at Γ and the Born charges", "program": "dft", "known_error": "In our tests of r²SCAN on 200 measured infrared and Raman lines of 41 crystals, half of the frequencies were within 1.6% and nine in ten within 7%, soft ones worst, but no intensity was compared with a measurement."}, "notes": ["By symmetry, the optical modes are 3T2, seen in both Raman and infrared spectra.", "The lines are at their harmonic, transverse frequencies. Stability away from Γ wasn't calculated. Intensities are areas, averaged over directions and for a mole of the formula as it's written. A relative one has the largest as 100. Only the main shares of the kinetic energy are given.", "The values leave out spin–orbit coupling.", "The remaining notes are on the crystal's structure and ground state.", "In an intermetallic compound, boride, carbide or silicide of a transition metal, the gap in r²SCAN can be too wide as well as too narrow."], "values": {"infrared_active_lines": 3, "strongest_line_cm-1": 128, "its_intensity_km_per_mol": 1065, "total_intensity_km_per_mol": 1430, "highest_polar_longitudinal_frequency_cm-1": 300, "lines": [{"frequency_cm-1": 128, "symmetry": "T2", "relative_intensity": 100, "raman_active": true, "kinetic_energy": "Ir 53%, In 28%"}, {"frequency_cm-1": 174, "symmetry": "T2", "relative_intensity": 11, "raman_active": true, "kinetic_energy": "Zr 53%, In 41%"}, {"frequency_cm-1": 294, "symmetry": "T2", "relative_intensity": 24, "raman_active": true, "kinetic_energy": "Mg 79%, Zr 17%"}]}, "structure": {"cell": {"a": 6.596}, "sites": [["Mg", "4a", 0, 0, 0], ["Zr", "4c", 0.25, 0.25, 0.25], ["Ir", "4b", 0.5, 0.5, 0.5], ["In", "4d", 0.75, 0.75, 0.75]], "relaxed_in": "r²SCAN", "starting_structure": "a calculated one from the Open Quantum Materials Database"}, "ground_state": {"method": "r²SCAN", "program": "dft", "energy_above_hull_meV_per_atom": 28, "magnetic_order": "none"}, "notes_on_the_results": {"notes": ["The Born charges, as means over directions and each element's atoms, are 2.47 for Mg, 1.86 for Zr, −5.86 for Ir and 1.53 for In. A flat surface's strongest phonon polariton, at which the permittivity is −1, lies at 184 cm⁻¹, and most of its motion is that of lines of higher frequency than the one at 128 cm⁻¹."]}, "run_times": {"this_property": ["r²SCAN DFPT Γ-point phonons, permittivity and Born charges with their ground state (4 atoms, 6×6×6 k-mesh, further k-points of its own for the field's response): 15 s on 4 vCPUs (AMD EPYC)."]}}